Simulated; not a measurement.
{"formula": "V12CoSn3", "space_group": "Pmmm", "property": "relaxed structure and formation energy", "method": {"name": "r²SCAN", "program": "dft", "known_error": "On magnetic metals in our tests, it missed measured formation enthalpies by 0.08 eV per atom and volumes by 2% on average. Its competing phases and elements may have used any of our builds. Put on one zero, their energies agreed within 0.13 meV per atom in nine of ten, but about one magnetic run in fifty ended in another state."}, "notes": ["The values with spin–orbit coupling rest on a further run, with no atom moved and the spins started along c. All the others leave it out.", "The hull is built from a list of measured and predicted phases of these elements, in the same method. Most of those were relaxed by a learned potential and then loosely by DFT, which in a few left the potential's cell as it was.", "In our tests the cohesive energies of 22 transition metals missed by 0.4 eV per atom on average, and a compound carries its elements' errors in proportion.", "The states at the Fermi level are averaged over about 0.1 eV.", "A label such as V1 counts that element's sites, in the structure's order.", "Our list of phases has no other structure of this formula, so none was compared.", "r²SCAN puts the magnetic metals Cr, Fe and Co too low in energy beside many of their compounds, so one that has been made can seem unstable, most of all where that element is among its competing phases. In our tests, the formation energies of CoSb, Co₂P, Zr₂Co, HfCo₂, FeGe, FeSi and Cr₃Si lay about 0.1 to 0.2 eV per atom above measured ones, but those of Pt's alloys with Cr or Fe (CrPt₃, FePt, FePt₃ and Fe₃Pt) lay about as far below. r²SCAN puts grey tin, the reference for Sn, about 0.1 eV per atom too far below white tin, the metal (against the real difference in Mehl et al., arXiv:2010.07168). So a metal's formation energy can be about 0.1 eV too high for each Sn atom, as our fit to measured intermetallics also finds, with a wide scatter. That changes its energy above the hull only where elemental Sn is a competing phase.", "r²SCAN can give a metal moments that are too large, or that the real one lacks, and can choose the wrong order."], "caution": "Some of these results are doubtful; see the notes after them.", "structure": {"cell": {"a": 4.907, "b": 4.887, "c": 9.772}, "sites": [["V", "2m", 0, 0.2658, 0], ["V", "2n", 0, 0.2465, 0.5], ["V", "2s", 0.5, 0, 0.1131], ["V", "2s", 0.5, 0, 0.3676], ["V", "4x", 0.2588, 0.5, 0.2335], ["Co", "1f", 0.5, 0.5, 0], ["Sn", "1h", 0.5, 0.5, 0.5], ["Sn", "2q", 0, 0, 0.2471]], "relaxed_in": "r²SCAN", "before_relaxation": {"source": "a guess, made by putting other elements into a known structure and scaling its cell", "space_group": "Pmmm", "cell": {"a": 4.848, "b": 4.86, "c": 9.741}, "sites": [["V", "2m", 0, 0.2515, 0], ["V", "2n", 0, 0.2456, 0.5], ["V", "2s", 0.5, 0, 0.1205], ["V", "2s", 0.5, 0, 0.3705], ["V", "4x", 0.2508, 0.5, 0.2494], ["Co", "1f", 0.5, 0.5, 0], ["Sn", "1h", 0.5, 0.5, 0.5], ["Sn", "2q", 0, 0, 0.252]]}}, "values": {"formation_energy_eV_per_atom": -0.087, "energy_above_hull_meV_per_atom": 63, "cohesive_energy_eV_per_atom": 4.5, "band_gap_eV": 0.0, "states_at_fermi_level_per_eV_per_atom": 1.02, "unenhanced_sommerfeld_coefficient_mJ_per_K2_per_mol_of_atoms": 2.39, "density_g_per_cm3": 7.27, "volume_Å3_per_atom": 14.65, "magnetic_order": "antiferromagnetic", "kind_of_order_is_decided_in_this_method": true, "net_moment_μB_per_formula_unit": 0.0, "formation_energy_with_spin_orbit_eV_per_atom": -0.088, "band_gap_with_spin_orbit_eV": 0.0, "states_at_fermi_level_with_spin_orbit_per_eV_per_atom": 1.02, "dimensions_of_bonding": 3, "is_polar": false, "nearest_neighbours_Å": {"V–V": 2.21, "V–Co": 2.57, "V–Sn": 2.72}, "neighbours": {"V1": "10 V (1 at 2.29 and 9 at 2.60 to 2.99 Å), 2 Co at 2.71 Å and 2 Sn at 2.74 Å", "V2": "10 V (2 at 2.41 to 2.48 and 8 at 3.02 to 3.15 Å) and 4 Sn at 2.75 Å", "V3": "10 V (1 at 2.21, 1 at 2.49 and 8 at 2.96 to 2.99 Å), 2 Co at 2.68 Å and 2 Sn at 2.78 Å", "V4": "10 V (2 at 2.49 to 2.59 and 8 at 3.01 to 3.02 Å) and 4 Sn (2 at 2.72 and 2 at 2.77 Å)", "V5": "10 V (2 at 2.37 to 2.54 and 8 at 2.85 to 3.15 Å), 1 Co at 2.57 Å and 3 Sn (2 at 2.76 and 1 at 2.86 Å)", "Co": "12 V (4 at 2.57, 4 at 2.68 and 4 at 2.71 Å) [distorted icosahedron]", "Sn1": "12 V (4 at 2.75, 4 at 2.77 and 4 at 2.86 Å) [icosahedron]", "Sn2": "12 V at 2.72 to 2.78 Å [icosahedron]"}, "lowest_mixture_of_other_formulas": [{"formula": "V3Sn", "space_group": "Pm-3n", "share_of_atoms": 0.75, "formation_energy_eV_per_atom": -0.147, "structure_is_from": "the Materials Project"}, {"formula": "V3Co", "space_group": "Pm-3n", "share_of_atoms": 0.25, "formation_energy_eV_per_atom": -0.16, "structure_is_from": "the Materials Project"}], "energy_above_that_mixture_meV_per_atom": 63}, "notes_on_the_results": {"notes": ["DFT reaches this structure both by itself and after a learned potential has taken the relaxation's first steps. No distortion of lower symmetry was looked for, except any that an order of spins or orbitals brings, so the crystal may be unstable against one.", "The formation energy is relative to bcc V, ferromagnetic fcc Co (lower in r²SCAN than its usual form) and grey Sn.", "In its magnetic order, a distortion shifts atoms by up to 0.02 Å, which is averaged out in the structure that is given."]}, "run_times": {"relaxation_and_ground_state": ["The learned potential PET-OMat, first guess at the structure, which DFT may not use (16 atoms): 11 s on 4 vCPUs (Intel Xeon).", "r²SCAN single point, 2 runs (16 atoms, 48 k-points, spin-polarised): 88 to 95 s each on 4 vCPUs (AMD EPYC).", "r²SCAN relaxation, 3 runs (spin-polarised): from 21 s (16 atoms, 64 k-points, 5 steps) to 2.5 min (32 atoms, 80 k-points, 7 steps) on 16 vCPUs (AMD EPYC), summing to 3.5 min.", "r²SCAN single point (16 atoms, 196 k-points, light settings): 22 s on 4 vCPUs (AMD EPYC).", "r²SCAN single point, 61 runs (spin-polarised): from 13 s (16 atoms, 196 k-points, light settings) to 91 s (32 atoms, 112 k-points, light settings) on 16 vCPUs (AMD EPYC), summing to 41 min.", "r²SCAN single point with band energies (32 atoms, 192 k-points, bands at 108 k-points, spin-polarised): 3.3 min on 16 vCPUs (AMD EPYC).", "r²SCAN single point with density of states (32 atoms, 54 k-points, 432-point k-mesh for the density of states, spin-polarised): 78 s on 16 vCPUs (AMD EPYC).", "r²SCAN+SOC single point with density of states (32 atoms, 54 k-points, 432-point k-mesh for the density of states): 4.2 min on 16 vCPUs (AMD EPYC).", "Together these used 14 vCPU-hours."]}}